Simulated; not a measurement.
{"formula": "ScInTe3", "space_group": "Cmc2_1", "property": "point defect", "of": {"defect": "Co on Sc's site"}, "method": {"name": "HSE06 supercell at one k-point, with the atoms held where r²SCAN+rVV10 left them after a search in PBEsol, and corrected for its size", "program": "VASP 6.6.1, with our DFT code for the band gap and the permittivities, and pydefect 0.10.1 for the correction", "known_error": "Twelve levels of V to Ni in five semiconductors, none an oxide or halide, lay 0.2 eV too near the valence band on average and up to 0.75."}, "notes": ["Charges from +2 to −2 were calculated, in a supercell of 50 atoms whose images lie 11.1 Å apart. There, at one mean-value k-point, away from Γ, VASP relaxed 23 defect structures with PBEsol, and then, with r²SCAN+rVV10, the best at each charge that the defect held. A relaxation stops, often at its first step in the second functional, once it is predicted to gain under 4 meV more in the first or 8 meV in the second, and that gain is counted. One that runs out of steps may have up to 50 meV left. The size correction (after Kumagai and Oba) uses a static permittivity of 9.3 to 18.2 by axis.", "Where Co has a partly filled d or f shell, its levels are less sure, since its structures and spins come from semilocal functionals, and a hybrid too can misplace such a shell.", "An electron that might trap itself beside it wasn't sought. Only the nearest neighbours are listed, so longer bonds may be left out.", "The remaining notes are on the crystal's structure and ground state.", "Without spin–orbit coupling, a narrow gap in r²SCAN+rVV10 of a compound of Sb, Te, Hg or Tl can be too wide as well as too narrow.", "With spin–orbit coupling a gap in r²SCAN+rVV10 is usually too narrow, so it needn't be nearer the real one than the gap without."], "caution": "Some of these results are doubtful; see the notes after them.", "values": {"host_band_gap_eV": 1.16, "stable_charges": [0, -1], "further_charges_may_be_stable": true, "transition_levels": [{"charges": "0/-1", "above_valence_band_eV": null, "below_conduction_band_eV": null}]}, "structure": {"cell": {"a": 4.281, "b": 21.829, "c": 7.065}, "sites": [["Sc", "4a", 0, 0.1675, 0], ["In", "4a", 0, 0.3809, 0.0804], ["Te", "4a", 0, 0.0582, 0.7542], ["Te", "4a", 0, 0.2683, 0.2816], ["Te", "4a", 0, 0.3964, 0.695]], "relaxed_in": "r²SCAN+rVV10", "starting_structure": "a calculated one from the Alexandria database"}, "ground_state": {"method": "r²SCAN+rVV10", "program": "our DFT code", "energy_above_hull_meV_per_atom": 18, "magnetic_order": "none"}, "notes_on_the_results": {"notes": ["VASP then ran HSE06 on three of the defect's structures and on the perfect cell, with the atoms held. Those are the states that were stable in r²SCAN or might become so, with any other spin that lay lowest in PBEsol but that neither of the two could hold, and the hybrid hasn't tested any other charge. The valence-band top is the perfect cell's highest level, moved by r²SCAN's step from its k-point to the true top, and the gap of 1.2 eV is HSE06's by our DFT code. These values leave out spin–orbit coupling, which narrows the ground state's gap by 0.27 eV.", "As the Fermi level rises through the gap, the defect's charge goes from 0 to −1. (0/−1) isn't settled: at a charge of 0, a further hole may well be held like the one before it, but this method can't show by how much. It isn't known whether the defect can turn positive.", "Counting from the valence-band top, the study from r²SCAN+rVV10's energies, in the same gap, has (0/−1) at 0.29 eV; (−1/−2) at 1.05 eV.", "At a charge of −1, with three unpaired electrons and 91% of the atoms' spin on one Co, it has 6 Te at 2.67 to 3.03 Å, where Sc had 6 Te at 2.90 to 2.99 Å.", "These further numbers aren't settled. By HSE06's own states, at 0, −1 and −2, (0/−1) lies 0.37 eV inside the valence band."]}, "run_times": {"this_property": ["Our DFT code, r²SCAN single point, 2 runs (10 atoms): 9 s (36 k-points) and 17 s (120 k-points) on 4 vCPUs (AMD EPYC 9R45).", "Our DFT code, r²SCAN single point with band energies (10 atoms, 60 k-points, bands at 103 k-points): 14 s on 16 vCPUs (AMD EPYC).", "Our DFT code, r²SCAN single point with band energies, 2 runs (10 atoms): 17 s (60 k-points, bands at 16 k-points) and 19 s (80 k-points, bands at 4 k-points) on 4 vCPUs.", "Our DFT code, HSE06 single point (10 atoms, 80 k-points): 1.8 min on 32 vCPUs (AMD EPYC).", "Our DFT code, r²SCAN DFPT Γ-point phonons, permittivity and Born charges with their ground state (10 atoms, 60 k-points, 240-point k-mesh for the density and further k-points of its own for the field's response): 16 min on 4 vCPUs (Intel Xeon Platinum 8488C).", "pydefect, finite-size charge corrections, 26 runs: 2 to 3 s each on 4 vCPUs (AMD EPYC), summing to 56 s.", "Its runs, timed or not, include those on the perfect crystal, and the semilocal search for the defect's structures."]}}